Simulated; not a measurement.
{"subject": "A step of wet etching: the Ge–Si bond of GeH₂(SiH₃)–SiH₃, attacked in water by HF₂⁻, with 3 further water molecules", "context": "The cluster is a free molecule that stands for one site of SiGe, with no lattice to hold it. The etchant is met in buffered and dilute HF. Clusters and etchants are crossed systematically, so this needn't be a workable etch, and one step's rate isn't a film's etch rate.", "cluster_smiles": "[SiH3][GeH2:1][SiH3:2]", "etchant_smiles": "[F-:3].F", "numbered_atoms": "1 is the centre, 2 leaves it, and 3 or an atom like it attacks. Protons on N, O, S and halogens are free to move, so the names are of the starting forms.", "total_charge": -1, "method": {"search": "A learned potential (OrbMol-v2), with a correction for the solvent that we fitted to DFT, searched at random for the complexes, intermediates and saddles, with protons passing directly or by way of the other molecules. It kept only paths on which the named etchant breaks the named bond, though a water may bind the centre too, and which leave the cluster's other bonds whole. So an attack by another of the molecules, on another bond or on a capping group may be faster. Most of that search ran on a quicker network that we taught to copy the potential, which then refined the lowest. All structures are closed shells, so no path by way of radicals, or of the solid's own electrons and holes, was searched.", "structures_and_vibrations": "B3LYP-D4 in PySCF, in a C-PCM continuum of water with SMD's radii (but at least 2 Å for metals), then converged the lowest candidates, followed each saddle downhill to both its ends by relaxations in short steps, and gave the vibrations, by differences of its forces. Its basis is def2-SVP on H to F, and def2-TZVP on heavier atoms without the main groups' f functions, with diffuse functions on N, chalcogens and halogens. Every structure, vibration and energy here is from DFT or beyond. ", "energies": "Final energies are single points by PySCF, in the def2-TZVPD basis with density fitting, in SMD's continuum of water at 25 °C, with SMD18's radii for Br and I and at least 2 Å for each metal. Elements past Kr have def2's scalar-relativistic core potentials, and there is no other relativity, no spin–orbit coupling and no counterpoise correction. The second continuum is C-PCM, with 1.2 times the van der Waals radii (1.32 Å for H, and at least 2.4 Å for metals) and no surface tensions. The values in a vacuum are on the same structures. There most ions with two or more negative charges don't bind their last electrons, which only the basis holds in. CCSD(T) is a composite estimate of its basis limit in a vacuum, with ωB97M-V's solvation energy added: Hartree–Fock in quadruple zeta, MP2's correlation extrapolated from triple and quadruple zeta (both by PySCF), and Psi4's DLPNO-CCSD(T) less its local MP2 in triple zeta, with its normal cut-offs, but for a tight one on pairs and looser ones on triples. The bases are jun-cc-pV(n+d)Z for H, B to F and Al to Cl, cc-pwCVnZ for the d block, and aug-cc-pwCVnZ less its highest diffuse shell for the heavier p block, with core potentials from Cu on. The d block's outer cores and the heavier p block's d shells are correlated, and other cores are frozen. On 14 small reactions of ours, the local approximation was 0.014 eV (0.6% of their mean size) from canonical CCSD(T) on average, and at most 0.04 eV (3%), and bound every complex a little too weakly.", "charges_and_bond_orders": "Charges, Wiberg's bond orders (both in intrinsic atomic orbitals) and frontier levels are ωB97M-V's in SMD. Atoms are numbered by their lines in that point's own structure, and angles are in degrees.", "free_energies": "A free energy adds to each method's energy the zero-point and thermal terms of a rigid rotor and harmonic oscillator, with Grimme's free-rotor entropy for soft modes, at 1 mol/L. Each state is the lowest arrangement that was found for it, with no symmetry number or entropy of conformers, so values are for one bond. Changes of conformer and of hydrogen bonds, the moves of protons away from an intermediate's centre or within the reactants' and products' complexes, and a metal's uptake of water are all taken to be fast.", "barriers_and_rates": "The barrier is the largest rise in free energy along the path, from the separate reactants, their complex, or any intermediate that is reached before that rise's top. B3LYP-D4, with estimated thermal terms, judges which minima off the path are so reached. But where such a minimum seemed deep enough to raise the barrier, and its way in lay within about 30 kJ/mol of that top, ωB97M-V at 25 °C settles it for all methods. Every method's barrier is along the path that is lowest by ωB97M-V, which needn't be its own lowest. Rates are Eyring's, with no tunnelling or recrossing. The continuum is that of pure water at 25 °C at every temperature, which is a rough stand-in for a hot or concentrated bath, and its own entropy is counted in the energy. Bringing molecules together costs a gas's entropy here, so a barrier from the separate reactants probably grows too fast with temperature, by roughly 15 kJ/mol in 100 K, and these rates give no reliable activation energy."}, "known_errors": "These calculations missed their check against measurements, in every method. On 31 measured rates of molecules in water, ωB97M-V's barriers are 13 kJ/mol (17%) off on average, which is over a hundredfold in rate. It orders 49 of 53 clearly different pairs of molecules' rates rightly, but its differences are about as far off as the measured ones are large. Against 19 etch rates of Si, Ge and their compounds, each taken as one site's barrier, it's 27 kJ/mol (30%) off, and orders only 16 of 21 clear pairs rightly, so it doesn't predict selectivities. Its 22 activation energies are 30 kJ/mol (51%) too low on average. No molecule tested an oxidation, fluoride's attack on Si, or any bond of Si or Ge but Si–O, and nothing tested HfO₂, ZrO₂, a low-k film or any III–V compound but AlN. For bonds of Ge, ωB97M-V rightly makes SiGe slower than Si in TMAH, but with a barrier 40 kJ/mol (46%) too high. That of Ge in H₂O₂ is 57 (83%) too high, which wrongly makes it slower than Si there, though it really etches far faster. In our own tests, three new searches in place of the one, with an earlier and less thorough way of following them up, moved 102 barriers by 4 kJ/mol (6%) on average, 13 of them by over 10, and by at most 26. Converging and vibrating the structures again in a triple-zeta basis on every atom moved 21 smaller cases' barriers by 1.2 kJ/mol (1.4%) on average, and by at most 4. The forces leave out the grid's response. Adding it, on a finer grid, moved 34 structures' free energies by 0.3 kJ/mol on average (0.4% of a typical barrier), and by at most 3.", "separate_reactants": {"about": "The zero of every level is the cluster alone at 1 mol/L, and the etchant together with its waters at 1 mol/L, each in the continuum. The etchant's waters are arranged as in a further search, for forms with fewer hydrogen bonds, whose softer vibrations lower the free energy. ", "cluster": {"centre": "Ge2", "centre's_charge": 0.05, "centre's_neighbours": [{"atoms": "Ge2–Si3", "group": "SiH₃, which leaves", "length_ang": 2.391, "bond_order": 1.0, "charge": 0.44}, {"atoms": "Ge2–Si1", "group": "SiH₃", "length_ang": 2.391, "bond_order": 1.0, "charge": 0.44, "angle_from_the_leaving_atom": 111}, {"atoms": "Ge2–H7", "group": "H", "length_ang": 1.545, "bond_order": 0.97, "charge": -0.07, "angle_from_the_leaving_atom": 109}, {"atoms": "Ge2–H8", "group": "H", "length_ang": 1.545, "bond_order": 0.97, "charge": -0.07, "angle_from_the_leaving_atom": 109}], "highest_filled_eV": -9.633, "lowest_empty_eV": 1.108}, "etchant_with_its_waters": {"molecules": "HF₂⁻ + 3 H₂O", "highest_filled_eV": -11.33, "imaginary_modes_counted_as_real_per_cm": ["52i"]}}, "mechanism": "direct: no adduct of the new group was found to lie on the path", "lowest_path_found": [{"point": "the reactants' complex", "molecules": "GeSi₂H₈ + HF₂⁻ + 3 H₂O", "free_energy_at_25_C_kJ_per_mol": {"ωB97M-V": 37.7, "PBE0-D3(BJ)": 35.8, "r²SCAN-D4": 33.9, "LC-ωPBE-D3(BJ)": 38.0, "CCSD(T)": 43.7, "ωB97M-V in C-PCM": 38.3}, "energy_without_thermal_terms_by_ωB97M-V_kJ_per_mol": -23.2, "centre": "Ge2", "centre's_charge": 0.05, "centre's_neighbours": [{"atoms": "Ge2–Si3", "group": "SiH₃, which leaves", "length_ang": 2.39, "bond_order": 1.0, "charge": 0.43}, {"atoms": "Ge2–Si1", "group": "SiH₃", "length_ang": 2.39, "bond_order": 1.0, "charge": 0.43, "angle_from_the_leaving_atom": 111}, {"atoms": "Ge2–H12", "group": "H", "length_ang": 1.547, "bond_order": 0.97, "charge": -0.07, "angle_from_the_leaving_atom": 109}, {"atoms": "Ge2–H13", "group": "H", "length_ang": 1.54, "bond_order": 0.97, "charge": -0.07, "angle_from_the_leaving_atom": 110}]}, {"point": "saddle 1", "what": "Between the two ends of its descents, Ge2–F4 forms, Ge2–Si3 breaks and H17 moves from F5 to Si3.", "unstable_mode_per_cm": "197i", "that_mode_mostly_changes": ["Si3–H17", "F5–H17"], "free_energy_at_25_C_kJ_per_mol": {"ωB97M-V": 169.4, "PBE0-D3(BJ)": 172.0, "r²SCAN-D4": 164.1, "LC-ωPBE-D3(BJ)": 182.6, "CCSD(T)": 190.7, "ωB97M-V in C-PCM": 172.1}, "energy_without_thermal_terms_by_ωB97M-V_kJ_per_mol": 112.5, "centre": "Ge2", "centre's_charge": 0.62, "centre's_neighbours": [{"atoms": "Ge2–Si3", "group": "SiH₃, which leaves", "length_ang": 3.249, "bond_order": 0.17, "charge": -0.04}, {"atoms": "Ge2–Si1", "group": "SiH₃", "length_ang": 2.39, "bond_order": 0.98, "charge": 0.43, "angle_from_the_leaving_atom": 84}, {"atoms": "Ge2–F4", "group": "F", "length_ang": 1.875, "bond_order": 0.49, "charge": -0.61, "hydrogen_bonds_accepted": 1, "angle_from_the_leaving_atom": 169}, {"atoms": "Ge2–H12", "group": "H", "length_ang": 1.53, "bond_order": 0.94, "charge": -0.08, "angle_from_the_leaving_atom": 89}, {"atoms": "Ge2–H13", "group": "H", "length_ang": 1.537, "bond_order": 0.94, "charge": -0.08, "angle_from_the_leaving_atom": 69}], "other_changing_bonds": [{"atoms": "Si3–H17", "length_ang": 1.932, "bond_order": 0.43}, {"atoms": "F5–H17", "length_ang": 1.097, "bond_order": 0.44}]}, {"point": "the products' complex", "molecules": "GeSiH₅F₂⁻ + SiH₄ + 3 H₂O", "free_energy_at_25_C_kJ_per_mol": {"ωB97M-V": 30.2, "PBE0-D3(BJ)": 57.3, "r²SCAN-D4": 38.3, "LC-ωPBE-D3(BJ)": 46.5, "CCSD(T)": 52.9, "ωB97M-V in C-PCM": 29.5}, "energy_without_thermal_terms_by_ωB97M-V_kJ_per_mol": -35.2, "centre": "Ge2", "centre's_charge": 0.7, "centre's_neighbours": [{"atoms": "Ge2–Si3", "group": "SiH₄, which leaves", "length_ang": 4.186, "bond_order": 0, "charge": 0.58}, {"atoms": "Ge2–Si1", "group": "SiH₃", "length_ang": 2.386, "bond_order": 0.97, "charge": 0.4}, {"atoms": "Ge2–F4", "group": "F", "length_ang": 1.997, "bond_order": 0.36, "charge": -0.65, "hydrogen_bonds_accepted": 1}, {"atoms": "Ge2–F5", "group": "F", "length_ang": 2.032, "bond_order": 0.34, "charge": -0.68, "hydrogen_bonds_accepted": 1}, {"atoms": "Ge2–H12", "group": "H", "length_ang": 1.535, "bond_order": 0.93, "charge": -0.11}, {"atoms": "Ge2–H13", "group": "H", "length_ang": 1.536, "bond_order": 0.94, "charge": -0.1}]}], "barrier": {"at_25_C_kJ_per_mol": {"ωB97M-V": 169.4, "PBE0-D3(BJ)": 172.0, "r²SCAN-D4": 164.1, "LC-ωPBE-D3(BJ)": 182.6, "CCSD(T)": 190.7, "ωB97M-V in C-PCM": 172.1}, "range_over_the_methods_kJ_per_mol": 26.6, "that_range_as_percent_of_ωB97M-V's_barrier": 16, "by_ωB97M-V_it_runs": "from the separate reactants to saddle 1", "its_parts_by_ωB97M-V_kJ_per_mol": {"energy_in_a_vacuum": 62.6, "the_continuum": 49.9, "zero_point_energy": -0.7, "thermal_enthalpy": -2.1, "minus_T_times_entropy": 59.7}, "the_same_rise_by_the_structures'_B3LYP-D4_kJ_per_mol": 182.3}, "rates": [{"celsius": 25, "barrier_by_ωB97M-V_kJ_per_mol": 169.4, "log10_of_the_rate_per_second_with_1_mol_per_L_of_etchant": {"ωB97M-V": -16.9, "PBE0-D3(BJ)": -17.3, "r²SCAN-D4": -16.0, "LC-ωPBE-D3(BJ)": -19.2, "CCSD(T)": -20.6, "ωB97M-V in C-PCM": -17.4}, "log10_of_the_dilute_rate_constant_from_the_separate_reactants_by_ωB97M-V_L_per_mol_s": -16.9}, {"celsius": 80, "barrier_by_ωB97M-V_kJ_per_mol": 179.9, "log10_of_the_rate_per_second_with_1_mol_per_L_of_etchant": {"ωB97M-V": -13.7, "PBE0-D3(BJ)": -14.1, "r²SCAN-D4": -13.0, "LC-ωPBE-D3(BJ)": -15.7, "CCSD(T)": -16.9, "ωB97M-V in C-PCM": -14.1}}], "net_reaction": {"about": "That bond's reaction with the neutral reagent, between separate molecules in the continuum with no explicit water, each at 1 mol/L but for water, which is pure. Against eight measured equilibria, ωB97M-V's net reactions are 28 kJ/mol (109%) too favourable for the four in which HF replaces a borate's OH, and 6 (47%) off on average for the rest. Against the NBS tables (Wagman et al., J. Phys. Chem. Ref. Data 11, Suppl. 2, 1982), ωB97M-V in SMD hydrates a lone HF 14 kJ/mol (43%) too weakly, and a water 4 kJ/mol (16%) too strongly, which by itself makes the side with HF too high.", "smiles": "F + [SiH3][GeH2][SiH3] >> [F][GeH2][SiH3] + [SiH4]", "free_energy_at_25_C_kJ_per_mol": {"ωB97M-V": -35.2, "PBE0-D3(BJ)": -17.0, "r²SCAN-D4": -30.0, "LC-ωPBE-D3(BJ)": -25.3, "CCSD(T)": -23.0, "ωB97M-V in C-PCM": -32.1}, "energy_without_thermal_terms_by_ωB97M-V_kJ_per_mol": -26.7}, "starts_in_the_search": 8771, "series": ["Ge–SiH₃, with H or SiH₃ on the centre, in which what changes is the number of SiH₃ groups on the centre", "Ge(SiH₃)–SiH₃, with H or OH on the centre, in which what changes is the number of OH groups on the centre", "Ge(SiH₃)–SiH₃, with H or F on the centre, in which what changes is the number of F groups on the centre", "MH₂ with two M′H₃ groups, one of which leaves, in which what changes is the elements M and M′", "GeH₂(SiH₃)–SiH₃ with each etchant"], "structures_ang": {"the separate cluster": ["Si -1.481 -1.152 -0.720", "Ge -0.502 0.791 0.270", "Si 1.864 0.550 0.514", "H -1.223 -2.344 0.131", "H -2.951 -0.991 -0.875", "H -0.888 -1.396 -2.061", "H -0.806 2.025 -0.609", "H -1.141 1.042 1.655", "H 2.465 1.764 1.126", "H 2.170 -0.618 1.382", "H 2.494 0.328 -0.813"], "the reactants' complex": ["Si 1.058 -2.726 -0.405", "Ge 0.083 -1.324 1.267", "Si 1.733 0.069 2.291", "F -2.883 1.942 0.208", "F -3.323 0.263 -1.279", "O 0.945 1.167 -1.595", "O -1.071 -0.483 -2.639", "O -0.331 2.599 0.357", "H 1.807 -1.914 -1.399", "H 0.025 -3.522 -1.118", "H 2.013 -3.668 0.238", "H -0.555 -2.220 2.355", "H -1.042 -0.465 0.661", "H 1.118 1.025 3.248", "H 2.708 -0.775 3.032", "H 2.475 0.838 1.259", "H -3.111 1.081 -0.549", "H 0.514 1.687 -0.869", "H 1.643 0.657 -1.158", "H -0.353 0.072 -2.260", "H -1.874 -0.227 -2.138", "H -1.296 2.374 0.310", "H -0.285 3.550 0.181"], "saddle 1": ["Si 0.237 0.187 1.598", "Ge 1.221 0.741 -0.509", "Si 2.967 -1.951 0.004", "F 0.538 2.469 -0.759", "F 0.192 -2.486 -1.020", "O -2.088 -0.963 -1.121", "O -3.466 2.437 1.071", "O -2.142 1.815 -1.265", "H -0.433 -1.132 1.564", "H -0.759 1.235 1.944", "H 1.301 0.180 2.631", "H 0.719 0.122 -1.815", "H 2.725 1.060 -0.520", "H 4.060 -1.644 -0.987", "H 3.272 -3.387 0.360", "H 3.452 -1.234 1.236", "H 1.153 -2.119 -0.639", "H -2.567 -1.212 -0.316", "H -1.250 -1.473 -1.079", "H -2.866 2.152 1.776", "H -2.983 2.216 0.236", "H -2.050 0.833 -1.236", "H -1.232 2.155 -1.153"], "the products' complex": ["Si 0.746 -1.416 -0.248", "Ge -0.018 0.688 -1.073", "Si -3.435 -1.710 -0.764", "F -1.644 0.693 0.084", "F 1.680 0.736 -2.189", "O 2.256 1.463 2.154", "O -0.501 0.848 2.468", "O 3.492 1.463 -0.408", "H 0.798 -2.387 -1.374", "H 2.119 -1.279 0.301", "H -0.132 -1.974 0.811", "H 0.398 2.030 -0.456", "H -0.875 0.755 -2.346", "H -2.145 -1.841 -1.481", "H -4.116 -0.451 -1.146", "H -4.304 -2.851 -1.159", "H -3.225 -1.770 0.701", "H 1.302 1.235 2.132", "H 2.575 1.437 1.226", "H -0.563 -0.027 2.878", "H -1.006 0.769 1.621", "H 3.743 2.377 -0.607", "H 2.854 1.212 -1.124"]}, "run_times": ["search by a learned potential (OrbMol-v2) plus a model of solvation, 3 runs (11 to 23 atoms): 19 to 1,940 s each on 16 vCPUs (AMD EPYC).", "convergence of saddles, with the descents to their ends, by B3LYP-D4 in C-PCM water, in PySCF (23 atoms): 619 s on 8 vCPUs (AMD EPYC).", "relaxation of the lowest candidates by B3LYP-D4 in C-PCM water, in PySCF, 2 runs (23 atoms): 332 to 425 s each on 8 vCPUs (AMD EPYC).", "vibrations by B3LYP-D4 in C-PCM water, in PySCF, 3 runs (23 atoms): 463 to 522 s each on 16 vCPUs (AMD EPYC, Intel Xeon).", "relaxation of the lowest candidates by B3LYP-D4 in C-PCM water, in PySCF, 5 runs (2 to 12 atoms): 12 to 105 s each on 4 vCPUs (AMD EPYC).", "vibrations by B3LYP-D4 in C-PCM water, in PySCF, 5 runs (2 to 12 atoms): 7 to 189 s each on 4 vCPUs (AMD EPYC, Intel Xeon).", "search by a learned potential (OrbMol-v2) plus a model of solvation, 3 runs (2 to 8 atoms): 11 to 25 s each on 4 vCPUs (AMD EPYC).", "def2-TZVPD single points in PySCF, in four functionals in SMD water, and in ωB97M-V also in C-PCM and a vacuum, 8 runs (2 to 23 atoms): 11 to 558 s each on 4 vCPUs (AMD EPYC, Intel Xeon)."]}